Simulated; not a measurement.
{"formula": "MnV3Sb2(PO4)6", "space_group": "P1", "property": "refractive index and optical absorption", "method": {"name": "r²SCAN+U by independent particles, moved to HSE06's gap, without excitons, local fields, phonons or spin–orbit coupling", "program": "dft", "known_error": "We have no test on magnets, and in our tests on 54 other crystals with direct gaps over 1.2 eV, it missed the refractive index measured below the gap by 3% on average."}, "notes": ["HSE06 can hold up moments and open a false gap in a compound that is really a metal, as many with one d electron or a mixed valence are.", "The onsets share the error of HSE06's gap. In our tests on 44 magnetic insulators of 3d metals, HSE06 missed the measured gap, mostly an edge of absorption, by 0.7 eV on average, and was usually too wide.", "Coordinates of k are in the reciprocal axes of the conventional cell.", "The remaining notes are on the crystal's structure and ground state.", "In our tests on oxides, the gap in r²SCAN with a U missed measured ones by 0.5 eV on average, and was about as often too wide as too narrow.", "r²SCAN+U can choose the wrong magnetic order, or give one to a crystal that really has none.", "With a U, an order of the d orbitals can distort a crystal far more than it really does."], "caution": "Some of these results are doubtful; see the notes after them.", "structure": {"cell": {"a": 8.521, "b": 8.526, "c": 8.989, "alpha": 90.22, "beta": 118.18, "gamma": 119.86}, "sites": [["Mn", "1a", 0, 0, 0], ["V", "1a", 0.3851, 0.1956, 0.5792], ["V", "1a", 0.3881, 0.6962, 0.0834], ["V", "1a", 0.993, 0.4982, 0.4897], ["Sb", "1a", 0.7212, 0.8593, 0.5813], ["Sb", "1a", 0.7321, 0.3674, 0.0944], ["P", "1a", 0.1733, 0.7951, 0.2659], ["P", "1a", 0.1836, 0.8846, 0.7711], ["P", "1a", 0.4688, 0.5899, 0.7691], ["P", "1a", 0.4737, 0.3834, 0.2668], ["P", "1a", 0.8833, 0.2991, 0.7653], ["P", "1a", 0.8886, 0.0948, 0.2712], ["O", "1a", 0.0412, 0.592, 0.2923], ["O", "1a", 0.0668, 0.7227, 0.6002], ["O", "1a", 0.0766, 0.4596, 0.932], ["O", "1a", 0.0987, 0.1544, 0.441], ["O", "1a", 0.2554, 0.5363, 0.5974], ["O", "1a", 0.2809, 0.9494, 0.4314], ["O", "1a", 0.3129, 0.855, 0.939], ["O", "1a", 0.3142, 0.2115, 0.1024], ["O", "1a", 0.3174, 0.0734, 0.7539], ["O", "1a", 0.3446, 0.7956, 0.2519], ["O", "1a", 0.4583, 0.5531, 0.2447], ["O", "1a", 0.4754, 0.6307, 0.9356], ["O", "1a", 0.491, 0.3499, 0.4367], ["O", "1a", 0.5053, 0.4364, 0.7544], ["O", "1a", 0.6447, 0.7795, 0.7654], ["O", "1a", 0.6735, 0.2413, 0.7442], ["O", "1a", 0.7021, 0.4526, 0.2903], ["O", "1a", 0.7048, 0.9121, 0.2582], ["O", "1a", 0.8443, 0.2557, 0.2921], ["O", "1a", 0.8757, 0.3437, 0.5948], ["O", "1a", 0.891, 0.1013, 0.1042], ["O", "1a", 0.8962, 0.1205, 0.7614], ["O", "1a", 0.9872, 0.8673, 0.7659], ["O", "1a", 0.9956, 0.7833, 0.0969]], "relaxed_in": "r²SCAN+U (U = 1.7 eV on Mn and 1 eV on V)", "starting_structure": "a calculated one from the Materials Project"}, "values": {"refractive_index_at_long_wavelengths": 1.9, "electronic_permittivity": 3.62, "refractive_index_at_589_nm": 1.89, "refractive_index_at_589_nm_by_polarisation": {"at 65° from c": 1.82, "at 39° from c": 1.85, "at 22° from a": 1.98}, "birefringence_at_long_wavelengths": 0.063, "birefringence_at_589_nm": 0.165, "abbe_number": null, "onset_of_direct_absorption_at_1_per_μm_eV": 1.71, "onset_above_band_gap_eV": 0.02, "onset_of_direct_absorption_at_10_per_μm_eV": 1.77, "direct_absorption_at_589_nm_per_μm": 0, "efficiency_of_an_ideal_solar_cell_0.5_μm_thick_by_direct_absorption_percent": 18.0}, "ground_state": {"method": "r²SCAN+U", "program": "dft", "energy_above_hull_meV_per_atom": 63, "magnetic_order": "ferromagnetic"}, "notes_on_the_results": {"notes": ["Every transition is moved up by 1.23 eV, which makes the least direct gap 1.71 eV, as in HSE06. That is also its band gap, to within 0.02 eV.", "The transition across r²SCAN+U's least direct gap, at the zone-boundary point k = (0, 0.5, −0.5), is weak: its Kane energy 2|p|²/m is 0.01 eV, as a mean over polarisations. No transition at that point up to 3.0 eV higher has a mean Kane energy of 1 eV. But absorption is strong just above that gap, so the transition across the least direct gap doesn't describe the edge.", "The polarisations' onsets lie close together: their spread, from where one reaches 1 per μm to where all do, is 0.01 eV.", "Up to 9 eV, the mean ε₂, smoothed by 0.1 eV, has 6 peaks, of which the lowest in energy and the most prominent are 2.0 at 1.8 eV, 1.4 at 2.3 eV, 1.2 at 4.2 eV and 2.6 at 7.6 eV.", "The mean index doesn't rise from 656 nm to 486, where it is 1.75 and 1.72, so it has no Abbe number.", "Sunlight (AM1.5G) offers 22.8 mA/cm² above the band gap of 1.69 eV, of which a film 500 nm thick on a mirror, with no reflection at its front, absorbs 14.2. With only the radiative loss of a perfect absorber with that gap, a film's efficiency would be 18.0%. That is as uncertain as the absorption near the edge.", "The shift exceeds the gap that it corrects, so the strength of the absorption near the edge is uncertain. Where that absorption is strong, the index is uncertain too, even at long wavelengths. In a magnet one shift for all transitions is crude, and those within an ion's own shell, which colour many such crystals, are missing. If p, d or f levels of Sb form a band edge, spin–orbit coupling mixes them, which can brighten a weak or forbidden transition, though not one that parity forbids.", "The remaining notes are on the crystal's structure and ground state.", "The crystal's relaxation began in space group R3 with 36 atoms in the primitive cell, and didn't keep that symmetry."]}, "run_times": {"this_property": ["HSE06 single point with band energies (36 atoms, 3×3×3 k-mesh, bands at 8 k-points, spin-polarised): 3.0 min on 32 vCPUs (AMD EPYC).", "r²SCAN+U single point with independent-particle optics (36 atoms, 96 k-points, 258 bands, k·p interpolation between the k-points, spin-polarised): 5.5 min on 16 vCPUs (AMD EPYC).", "r²SCAN+U single point with independent-particle optics (36 atoms, 96 k-points, 1 k-point for the optics, 61 empty bands, spin-polarised): 11 min on 16 vCPUs (AMD EPYC).", "Together these used 6.0 vCPU-hours."]}}